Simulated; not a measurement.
{"formula": "V2Mo3Cr4", "space_group": "P-3m1", "property": "orbital make-up of the electronic states", "method": {"name": "r²SCAN, with Löwdin's projections of the states", "program": "our DFT code", "known_error": "In our tests on 61 crystals, our DFT code and VASP agreed within 0.05 eV on a centre and 1 point on a share nine times in ten, but another choice of orbitals often changes a share by 10 to 60% of itself, and typically moves a centre by 0.1 eV, or by 0.3 for an early metal's d and 0.7 for a metal's p."}, "notes": ["Our DFT code projects the states on free atoms' orbitals, made orthogonal by Löwdin's method, and our own script averages over energy, so counts and shares are approximate.", "A shell's centre is the mean energy of the middle 80% of its filled states, over all its element's atoms, and its marks are the means around their 10% and 90% points. Its count includes its share of the bonds, so a formally empty shell has one too.", "Energies are from the Fermi level, and states are counted down to −17 eV. A shell may have gaps between its marks, so its centre is a mean and needn't be a level. Weight in a distant band can pull a mark far out, and the centre too.", "Densities of states are of both spins, and are converged to about 5%, except beside narrow peaks and in dips. Those at the Fermi level are averaged over about 0.1 eV, so beside a steep edge they take in its tail.", "The rest of the states lies in shells that aren't named, such as most elements' outer s, or in no orbital, as between the atoms. Most metals' empty p shells aren't projected on, so their neighbours' counts and shares take in part of that weight.", "The remaining notes are on the crystal's structure and ground state.", "r²SCAN puts the magnetic metals Cr, Fe and Co too low in energy beside many of their compounds, so one that has been made can seem unstable, most of all where that element is among its competing phases.", "r²SCAN can give a metal moments that are too large, or that the real one lacks, and can choose the wrong order."], "values": {"filled_shells": {"V 3d": {"electrons_per_atom": 3.8, "centre_eV": -1.69, "lower_mark_eV": -3.6, "upper_mark_eV": -0.5}, "Mo 4d": {"electrons_per_atom": 5.3, "centre_eV": -2.61, "lower_mark_eV": -4.2, "upper_mark_eV": -0.9}, "Cr 3d": {"electrons_per_atom": 5.1, "centre_eV": -1.89, "lower_mark_eV": -3.6, "upper_mark_eV": -0.6}}, "states_at_the_fermi_level_per_eV_per_atom": 0.53, "mean_states_per_eV_per_atom_in_ranges_from_the_fermi_level": {"−1.5 to 0 eV": 1.33, "−0.3 to 0 eV": 0.66, "0 to 0.3 eV": 0.49, "0 to 1.5 eV": 0.72}, "shares_at_the_fermi_level_percent": {"Cr 3d": 34, "V 3d": 26, "Mo 4d": 23, "the rest": 17}, "states_at_the_fermi_level_per_eV_per_atom_of_its_element": {"V 3d": 0.61, "Mo 4d": 0.37, "Cr 3d": 0.4}}, "structure": {"cell": {"a": 4.254, "c": 7.803}, "sites": [["V", "2d", "1/3", "2/3", 0.2169], ["Mo", "1a", 0, 0, 0], ["Mo", "2d", "1/3", "2/3", 0.5591], ["Cr", "2c", 0, 0, 0.3303], ["Cr", "2d", "1/3", "2/3", 0.8903]], "relaxed_in": "r²SCAN", "starting_structure": "a calculated one from the Alexandria database"}, "ground_state": {"method": "r²SCAN", "program": "our DFT code", "energy_above_hull_meV_per_atom": 134, "magnetic_order": "antiferromagnetic"}, "notes_on_the_results": {"notes": ["Within 1.5 eV of the Fermi level the density of states, per eV and atom and averaged over about 0.1 eV, is highest (2.13) at the upper end of that range. Within 1.5 eV of the Fermi level it is lowest (0.29) at +0.65 eV."]}, "run_times": {"this_property": ["Our DFT code, r²SCAN single point with density of states (18 atoms, 300 k-points, 1,620-point k-mesh for the density of states, spin-polarised): 64 s on 16 vCPUs (AMD EPYC)."]}}